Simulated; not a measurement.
{"formula": "MgCd3S4", "space_group": "P-43m", "property": "point defect", "of": {"defect": "F on S's site"}, "method": {"name": "HSE06 supercell at one k-point, with the atoms held where r²SCAN+rVV10 left them after a search in PBEsol, and corrected for its size", "program": "VASP 6.6.1, with our DFT code for the band gap and the permittivities, and pydefect 0.10.1 for the correction", "known_error": "Twenty donors' levels were 0.13 eV from measured ones on average, but the eight deeper than 0.1 eV were 0.3 off and the worst 1.2."}, "notes": ["Charges from +1 to −1 were calculated, in a supercell of 48 atoms whose images lie 10.0 Å apart. There, at one mean-value k-point, away from Γ, VASP relaxed 13 defect structures with PBEsol, and then, with r²SCAN+rVV10, the best at each charge that the defect held. A relaxation stops, often at its first step in the second functional, once it is predicted to gain under 4 meV more in the first or 8 meV in the second, and that gain is counted. One that runs out of steps may have up to 50 meV left. The size correction (after Kumagai and Oba) uses a static permittivity of 8.1.", "Only the nearest neighbours are listed, so longer bonds may be left out.", "The remaining notes are on the crystal's structure and ground state.", "The gap in r²SCAN+rVV10 is typically 20 to 30% too narrow, by our tests."], "caution": "Some of these results are doubtful; see the notes after them.", "structure": {"cell": {"a": 5.798}, "sites": [["Mg", "1a", 0, 0, 0], ["Cd", "3c", 0, 0.5, 0.5], ["S", "4e", 0.2435, 0.2435, 0.2435]], "relaxed_in": "r²SCAN+rVV10", "starting_structure": "a calculated one from the Alexandria database"}, "values": {"host_band_gap_eV": 2.7, "stable_charges": null, "transition_levels": [{"charges": "+1/-1", "above_valence_band_eV": null, "below_conduction_band_eV": null}]}, "ground_state": {"method": "r²SCAN+rVV10", "program": "our DFT code", "energy_above_hull_meV_per_atom": 17, "magnetic_order": "none"}, "notes_on_the_results": {"notes": ["VASP then ran HSE06 on four of the defect's structures and on the perfect cell, with the atoms held. Those are the states that were stable in r²SCAN or might become so, and the hybrid hasn't tested any other charge. The valence-band top is the perfect cell's highest level, moved by r²SCAN's step from its k-point to the true top, and the gap of 2.7 eV is HSE06's by our DFT code.", "As the Fermi level rises through the gap, the defect's charge seems to go from +1 to −1. (+1/−1) isn't settled: at a charge of 0, the study in r²SCAN, with self-interaction taken out, traps its electron, and the hybrid binds it less than that study does, and by under 0.6 eV if at all, on a structure from that study. Whatever that state's energy, the charges +1 and −1 cross 2.41 eV above the valence-band top and 0.29 eV below the conduction-band bottom, so the donor level is at least that deep. The charge of −1 may not be stable at all, since the state at a charge of 0 may lie lower.", "Counting from the valence-band top, the study from r²SCAN+rVV10's energies, in the same gap, has (+1/0) at 2.19 eV; (0/−1) at 2.21 eV. That study's energy at a charge of 0 isn't plain r²SCAN's, whose self-interaction tends to spread a carrier. The trapped electron's energy is taken from its orbital, as calculated in the same structure without that carrier. Not all of that study's levels are settled.", "At a charge of +1, it has 1 Mg at 1.90 Å and 1 Cd at 2.49 Å, where S had 1 Mg at 2.45 Å and 3 Cd at 2.53 Å (of which 2 Cd are now 3.01 to 3.13 Å away), and lies 0.4 Å off the site. At a charge of −1, it has 1 Mg at 1.85 Å and 1 Cd at 2.24 Å, where S had 1 Mg at 2.45 Å and 3 Cd at 2.53 Å (of which 2 Cd are now 3.00 Å away), and lies 1.3 Å off the site.", "With self-interaction taken out, the study in r²SCAN traps an electron 0.50 eV from the conduction-band bottom, at a charge of 0. Methods can differ by half an eV or more on such a carrier, even on one structure.", "These further numbers aren't settled. A state at a charge of 0 isn't counted, since a carrier is bound less than in r²SCAN with its self-interaction taken out. If it is counted, then by HSE06's own states, at +1, 0 and −1, the metastable (+1/0) lies 0.04 eV below the conduction-band bottom.", "HSE06 often makes so wide a gap too narrow, by a few tenths of an eV or, in the widest, by over 2 eV, so levels may lie further from one edge or both than is given, and one just inside the true gap may be missed."]}, "run_times": {"this_property": ["Our DFT code, r²SCAN single point, 2 runs (8 atoms): 6 s (54 k-points) and 8 s (256 k-points) on 4 vCPUs (AMD EPYC).", "Our DFT code, r²SCAN single point with band energies, 3 runs (8 atoms): from 7 s (54 k-points, bands at 2 k-points) to 9 s (54 k-points, bands at 19 k-points) on 4 vCPUs (AMD EPYC), summing to 24 s.", "Our DFT code, HSE06 single point (8 atoms, 54 k-points): 14 s on 16 vCPUs (AMD EPYC).", "Our DFT code, r²SCAN DFPT Γ-point phonons, permittivity and Born charges with their ground state (8 atoms, 5×5×5 k-mesh, further k-points of its own for the field's response): 25 s on 16 vCPUs (AMD EPYC).", "pydefect, finite-size charge corrections, 22 runs: 1 to 5 s each on 4 vCPUs (AMD EPYC), summing to 50 s.", "Its runs, timed or not, include those on the perfect crystal, and the semilocal search for the defect's structures."]}}